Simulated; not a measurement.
{"formula": "La3YO6", "space_group": "Ia-3", "property": "point defect", "of": {"defect": "interstitial H"}, "method": {"name": "HSE06 supercell at one k-point, with the atoms relaxed from where r²SCAN left them after a search in PBEsol, and corrected for its size, with r²SCAN's changes of energy in a larger supercell of 160 atoms", "program": "VASP 6.6.1, with our DFT code for the band gap and the permittivities, and pydefect 0.10.1 for the correction", "known_error": "Hydrogen's levels were 0.09 eV from measured ones on average in eight semiconductors, though in wide gaps it came out deep where a shallow state is also seen; those tests had no larger supercell and no relaxation in the hybrid."}, "notes": ["Only its likeliest places were calculated, so a lower one may have been missed. Only the nearest neighbours are listed, so longer bonds may be left out.", "The remaining notes are on the crystal's structure and ground state.", "The gap in r²SCAN is typically 20 to 30% too narrow, by our tests."], "caution": "Some of these results are doubtful; see the notes after them.", "values": {"host_band_gap_eV": 4.53, "stable_charges": null, "transition_levels": [{"charges": "+1/-1", "above_valence_band_eV": null, "below_conduction_band_eV": null}]}, "structure": {"cell": {"a": 11.192}, "sites": [["La", "24d", 0.2815, 0, 0.25], ["Y", "8a", 0, 0, 0], ["O", "48e", 0.0954, 0.1343, 0.6266]], "relaxed_in": "r²SCAN", "starting_structure": "an ordered model of a disordered alloy, made by putting other elements into a structure from the Materials Project or the Crystallography Open Database and relaxing it with the learned potential PET-OMat"}, "ground_state": {"method": "r²SCAN", "program": "our DFT code", "energy_above_hull_meV_per_atom": 23, "magnetic_order": "none"}, "notes_on_the_results": {"notes": ["Charges from +1 to −1 were calculated, in a supercell of 80 atoms whose images lie 11.2 Å apart. There, at one mean-value k-point, away from Γ, VASP relaxed 14 defect structures with PBEsol, and then, with r²SCAN, the best at each charge that the defect held. A relaxation stops, often at its first step in the second functional, once it is predicted to gain under 4 meV more in the first or 8 meV in the second, and that gain is counted. One that runs out of steps may have up to 50 meV left. The size correction (after Kumagai and Oba) uses a static permittivity of 16.4.", "VASP then relaxed the perfect cell and three of the defect's structures in HSE06, on the same lattice. The perfect cell's atoms moved by up to 0.01 Å, which gained 0.02 eV, and the defect's structures were given the same moves beforehand. The valence-band top is the perfect cell's highest level, moved by r²SCAN's step from its k-point to the true top. The gap of 4.53 eV is HSE06's by our DFT code on r²SCAN's structure, plus the 0.01 eV by which relaxing widened it at the cell's k-point.", "With r²SCAN, VASP also relaxed the states that are stable or nearly so in a larger supercell, of 160 atoms whose images lie 15.8 Å apart, and corrected them likewise. That changed their energies by −0.01 eV at +1 and −0.04 eV at −1. HSE06 wasn't run in that cell, and its energies at those charges are given the same changes.", "As the Fermi level rises through the gap, the defect's charge seems to go from +1 to −1. (+1/−1) isn't settled: at a charge of 0, the search for a trapped electron found only one that has at most a quarter of its orbital on any one atom, and whose depth this method can't give. Such a carrier can still be a small polaron that one atom shares with its neighbours. By r²SCAN or r²SCAN+rVV10, with the self-interaction taken out, most that we examined had over two thirds of their orbital on seven atoms. Whatever that state's energy, the charges +1 and −1 cross 3.07 eV above the valence-band top and 1.46 eV below the conduction-band bottom, so the donor level is at least that deep. The charge of −1 may not be stable at all, since the state at a charge of 0 may lie lower.", "Counting from the valence-band top, the study from r²SCAN's energies, in HSE06's gap of 4.52 eV on r²SCAN's structure, has (+1/−1) unsettled at 2.95 eV.", "At a charge of +1, it has 1 O at 0.98 Å. At a charge of −1, it has 1 Y at 2.40 Å, 3 La at 2.47 Å and 6 O at 2.68 to 2.74 Å.", "The defect's own relaxation in HSE06 gained 0.01 eV at +1 and 0.03 eV at −1.", "From H₂ gas at 1000 K and 1 bar, whatever else that would form, H⁺ costs −2.02 eV with the Fermi level at the valence-band top.", "Much of the conduction-band bottom lies on La, whose 4f levels r²SCAN misplaces, so the defect's levels are less sure than usual.", "These further numbers aren't settled. A state at a charge of 0 isn't counted, since a carrier is held only weakly or loosely, and a distortion that wasn't calculated might trap it. If it is counted, then by HSE06's own states, at +1, 0 and −1, the metastable (+1/0) lies 0.28 eV below the conduction-band bottom, and the uncounted state at a charge of 0 misses being stable by 1.18 eV.", "HSE06 often makes so wide a gap too narrow, by a few tenths of an eV or, in the widest, by over 2 eV, so levels may lie further from one edge or both than is given, and one just inside the true gap may be missed.", "The remaining notes are on the crystal's structure and ground state.", "Another structure of this formula, one built by analogy in space group R-3, lies 20 meV per atom below the crystal."]}, "run_times": {"this_property": ["Our DFT code, r²SCAN single point (40 atoms, 3×3×3 k-mesh): 16 s on 4 vCPUs (AMD EPYC).", "Our DFT code, HSE06 single point with band energies (40 atoms, 2×2×2 k-mesh, bands at 1 k-point): 2.9 min on 16 vCPUs (AMD EPYC).", "Our DFT code, r²SCAN single point with band energies (40 atoms, 3×3×3 k-mesh, bands at 4 k-points): 8 s on 16 vCPUs (AMD EPYC).", "Our DFT code, r²SCAN DFPT Γ-point phonons, permittivity and Born charges with their ground state (40 atoms, 3×3×3 k-mesh, further k-points of its own for the field's response): 2.1 min on 16 vCPUs (AMD EPYC).", "pydefect, finite-size charge corrections, 26 runs: 2 to 8 s each on 4 vCPUs, summing to 93 s.", "Its runs, timed or not, include those on the perfect crystal, and the semilocal search for the defect's structures."]}}